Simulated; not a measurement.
{"formula": "LiLu(CN2)2", "space_group": "Pbcn", "property": "electric field gradients and quadrupole couplings", "method": {"name": "r²SCAN", "program": "our DFT code", "known_error": "In our tests on 74 crystals, 83 quadrupole couplings of various elements lay typically 10% from the measured ones, and within 25% four times in five, though small ones can be far off."}, "notes": ["The gradients are for atoms at rest. Vzz is the tensor's principal value of largest size. A coupling is the size of eQVzz/h, for the isotope's tabulated quadrupole moment Q (Stone, IAEA, INDC(NDS)-0833, 2021). A site's number counts its element's sites in the structure's order.", "Spin–orbit coupling is left out, which can move the gradients at and beside Lu. In our tests it moved some heavy elements' by next to nothing, and Bi's in Bi₂Se₃ by over half.", "The remaining notes are on the crystal's structure and ground state.", "The gap in r²SCAN is typically 20 to 30% too narrow, by our tests."], "structure": {"cell": {"a": 9.75, "b": 6.888, "c": 5.961}, "sites": [["Li", "4c", 0, 0.1054, 0.25], ["Lu", "4c", 0, 0.6368, 0.25], ["C", "8d", 0.2481, 0.1146, 0.5809], ["N", "8d", 0.1239, 0.1228, 0.5893], ["N", "8d", 0.1255, 0.3947, 0.0721]], "relaxed_in": "r²SCAN", "starting_structure": "a guess, made by putting other elements into another crystal's structure, and relaxing or resizing it with learned potentials"}, "values": {"sites": {"Li": {"Vzz_1e21_V_per_m2": -0.027, "asymmetry": 0.31, "isotope": "7Li", "quadrupole_coupling_size_MHz": 0.027, "highest_NQR_line_MHz": 0.014}, "Lu": {"Vzz_1e21_V_per_m2": 9.27, "asymmetry": 0.16, "isotope": "175Lu", "quadrupole_coupling_size_MHz": 782, "highest_NQR_line_MHz": 167}, "C": {"Vzz_1e21_V_per_m2": -4.23, "asymmetry": 0.03}, "N1": {"Vzz_1e21_V_per_m2": 0.93, "asymmetry": 0.49, "Vzz_axis": "along a (towards a neighbouring C)", "isotope": "14N", "quadrupole_coupling_size_MHz": 0.458, "highest_NQR_line_MHz": 0.4}, "N2": {"Vzz_1e21_V_per_m2": 2.33, "asymmetry": 0.16, "Vzz_axis": "along a (towards a neighbouring C)", "isotope": "14N", "quadrupole_coupling_size_MHz": 1.15, "highest_NQR_line_MHz": 0.91}}}, "ground_state": {"method": "r²SCAN", "program": "our DFT code", "energy_above_hull_meV_per_atom": 0, "magnetic_order": "none"}, "notes_on_the_results": {"notes": ["By Löwdin's projections, N1's p orbital along the axis of Vzz holds 1.36 electrons, and the two across it 1.41 each on average; N2's p orbital along the axis of Vzz holds 1.32 electrons, and the two across it 1.44 each on average. These counts move charge from anions to cations, so they compare only between sites with like neighbours, and to about 0.03 electron. In our tests an imbalance of under 0.2 electron followed the gradient poorly.", "The remaining notes are on the crystal's structure and ground state.", "An estimate puts this formula's other structure higher. It rests on a stored DFT result in VASP's r²SCAN, shifted by a fit to the scale of our DFT code's r²SCAN. Only the shift depends on a structure that a learned potential relaxed."]}, "run_times": {"this_property": ["Our DFT code, r²SCAN single point with electric field gradients (32 atoms, 96 k-points): 22 s on 16 vCPUs (Intel Xeon).", "Our DFT code, r²SCAN single point (32 atoms, 96 k-points): 26 s on 16 vCPUs (Intel Xeon).", "Together these used 13 vCPU-minutes."]}}